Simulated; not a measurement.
{"formula": "YIn3S6", "space_group": "P2_1/m", "property": "point defect", "of": {"defect": "Zr on Y's site"}, "method": {"name": "HSE06 supercell at one k-point, with the atoms held where r²SCAN left them after a search in PBEsol, and corrected for its size", "program": "VASP 6.6.1, with our DFT code for the band gap and the permittivities, and pydefect 0.10.1 for the correction"}, "notes": ["Charges from +2 to −1 were calculated, in a supercell of 60 atoms whose images lie 10.8 Å apart. There, at one mean-value k-point, away from Γ, VASP relaxed twelve defect structures with PBEsol, and then, with r²SCAN, the best at each charge that the defect held. A relaxation stops, often at its first step in the second functional, once it is predicted to gain under 4 meV more in the first or 8 meV in the second, and that gain is counted. One that runs out of steps may have up to 50 meV left. The size correction (after Kumagai and Oba) uses a static permittivity of 17 to 22 by axis.", "Only the nearest neighbours are listed, so longer bonds may be left out.", "A shallow level's depth isn't the hybrid's own, since the model takes its mass and permittivity from the study in r²SCAN.", "The remaining notes are on the crystal's structure and ground state.", "The gap in r²SCAN is typically 20 to 30% too narrow, by our tests."], "caution": "Some of these results are doubtful; see the notes after them.", "structure": {"cell": {"a": 10.85, "b": 3.852, "c": 11.221, "beta": 111.95}, "sites": [["Y", "2e", 0.2019, 0.25, 0.051], ["In", "2e", 0.334, 0.25, 0.4387], ["In", "2e", 0.5962, 0.25, 0.1692], ["In", "2e", 0.9824, 0.25, 0.7048], ["S", "2e", 0.1049, 0.25, 0.4515], ["S", "2e", 0.2396, 0.25, 0.7976], ["S", "2e", 0.5616, 0.25, 0.3961], ["S", "2e", 0.5895, 0.25, 0.9283], ["S", "2e", 0.7606, 0.25, 0.7449], ["S", "2e", 0.9631, 0.25, 0.101]], "relaxed_in": "r²SCAN", "starting_structure": "a calculated one from the Alexandria database"}, "values": {"host_band_gap_eV": 1.98, "stable_charges": [1, 0], "further_charges_may_be_stable": true, "transition_levels": [{"charges": "+1/0", "above_valence_band_eV": 1.98, "below_conduction_band_eV": 0.0, "kind": "shallow donor"}]}, "ground_state": {"method": "r²SCAN", "program": "our DFT code", "energy_above_hull_meV_per_atom": 34, "magnetic_order": "none"}, "notes_on_the_results": {"notes": ["VASP then ran HSE06 on three of the defect's structures and on the perfect cell, with the atoms held. Those are the states that were stable in r²SCAN or might become so, with any other spin that lay lowest in PBEsol but that neither of the two could hold, and the hybrid hasn't tested any other charge. The valence-band top is the perfect cell's highest level, moved by r²SCAN's step from its k-point to the true top, and the gap of 2.0 eV is HSE06's by our DFT code.", "As the Fermi level rises through the gap, the defect's charge goes from +1 to 0. (+1/0) is shallow: no deeper state of its electron was found, and a hydrogen-like model with a calculated band mass of 0.23 free-electron masses binds it by under 0.01 eV. No negative state was found to be stable in the gap.", "Counting from the valence-band top, the study from r²SCAN's energies, in the same gap, has (+1/0) shallow, under 0.01 eV from the conduction-band bottom by a hydrogen-like model.", "At a charge of +1, it has 8 S at 2.59 to 2.91 Å, where Y had 8 S at 2.75 to 3.02 Å.", "Where Zr has a partly filled d or f shell, its levels are less sure, since its structures and spins come from semilocal functionals, and a hybrid too can misplace such a shell. At a charge of −1 the extra electrons spread widely from each of the search's usual starting structures that settled in PBEsol, whose conduction band lies too low. So four distorted starting structures were relaxed again at a k-point where that band lies 0.31 eV higher. None gave a settled structure with those electrons localised in the gap. A DX centre isn't ruled out."], "on_the_method": {"known_error": "Twenty donors' levels were 0.13 eV from measured ones on average, but the eight deeper than 0.1 eV were 0.3 off and the worst 1.2."}}, "run_times": {"this_property": ["Our DFT code, r²SCAN single point (20 atoms, 24 k-points): 14 s on 4 vCPUs (Intel Xeon 6975P-C).", "Our DFT code, HSE06 single point with band energies (20 atoms, 30 k-points, bands at 3 k-points): 3.9 min on 16 vCPUs (AMD EPYC).", "Our DFT code, r²SCAN single point with band energies (20 atoms, 48 k-points, bands at 4 k-points): 21 s on 4 vCPUs (Intel Xeon).", "Our DFT code, r²SCAN DFPT Γ-point phonons, permittivity and Born charges with their ground state (20 atoms, 40 k-points, further k-points of its own for the field's response): 5.2 min on 4 vCPUs (AMD EPYC).", "pydefect, finite-size charge corrections, 15 runs: 2 s each on 4 vCPUs (Intel Xeon), summing to 30 s.", "Its runs, timed or not, include those on the perfect crystal, and the semilocal search for the defect's structures."]}}